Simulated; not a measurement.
{"series": "Ce on Sb's site in different crystals", "what_changes": "the host, in order of its band gap", "about": "These values are gathered from the members' own records, and the series may have further members that aren't given here. A pair of members is compared in the methods that have both. The methods disagree on it if two put it in opposite orders, each by more than any stated margin, and it's otherwise too close to tell if one is within that margin. Signs are counted likewise. A percentage is null where the mean size is within the margin. Agreement between methods doesn't show that they're right.", "quantities": [{"quantity": "formation energy from the elements at 0 K, with the Fermi level in mid-gap, in eV", "methods_and_checks": ["The guest comes from its element at 0 K, and any atom that it replaces returns to its own, so no compound limits their chemical potentials. The Fermi level is in the middle of HSE06's gap, and each method has its own lowest charge there. The elements have r²SCAN's structures and magnetic orders in each method, but for weak moments and moves worth under 0.05 eV, and any change that r²SCAN found in a larger supercell is added in each. Unless it's noted otherwise, the r²SCAN and rev-vdW-DF2 values are VASP's, shifted by our DFT code's difference from it on single points in r²SCAN. The HSE06 value comes from the same code and supercells as its levels, with no dispersion forces. The rev-vdW-DF2 value comes from single points in VASP on r²SCAN's structures and spins, at each charge within 0.5 eV of the lowest in r²SCAN. HSE06's and rev-vdW-DF2's formation energies haven't been checked against measurements."], "members": [{"member": "Sb2Te3 (R-3m)", "note": "HSE06's value rests on elemental Ce, and a hybrid is poorly suited to a metal with partly filled d bands.", "r²SCAN+rVV10": -3.45, "HSE06": -4.4, "rev-vdW-DF2": -2.55}, {"member": "BiSbTe3 (P2/m)", "note": "HSE06's value rests on elemental Ce, and a hybrid is poorly suited to a metal with partly filled d bands.", "r²SCAN+rVV10": -3.54, "HSE06": -4.47, "rev-vdW-DF2": -2.59}, {"member": "Sb2Se3 (Pnma)", "note": "The charge in mid-gap is 0 in r²SCAN+rVV10, +1 in rev-vdW-DF2.", "r²SCAN+rVV10": -4.63, "rev-vdW-DF2": -3.85}], "agreement": {"margin": 0.1, "all methods": {"on_each_member's_sign": {"agree": 3, "disagree": 0}, "on_each_pair's_order": {"agree": 2, "disagree": 0, "too_close_to_tell": 1}}, "rev-vdW-DF2 against r²SCAN+rVV10": {"on_each_member's_sign": {"agree": 3, "disagree": 0}, "on_each_pair's_order": {"agree": 2, "disagree": 0, "too_close_to_tell": 1}, "mean_difference": 0.877, "mean_absolute_difference_as_percent_of_the_mean_size": 22.6, "mean_absolute_difference_in_changes_between_members_as_percent_of_their_mean_size": 14.4}, "HSE06 against r²SCAN+rVV10": {"on_each_member's_sign": {"agree": 2, "disagree": 0}, "on_each_pair's_order": {"agree": 0, "disagree": 0, "too_close_to_tell": 1}, "mean_difference": -0.94, "mean_absolute_difference_as_percent_of_the_mean_size": 26.9, "mean_absolute_difference_in_changes_between_members_as_percent_of_their_mean_size": null}}}]}